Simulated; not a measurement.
{"formula": "GaN", "space_group": "F-43m", "property": "the optical frequencies, with the atoms that move in each", "method": {"name": "lattice dynamics at Γ, starting from the crystal as relaxed in revTPSS", "program": "VASP 6.6.1", "run_in": "revTPSS", "as_run": ["VASP calculated the vibrations at Γ from displacements in revTPSS, for the relaxed crystal."], "in_general": "The harmonic frequencies at the zone centre of the primitive cell are calculated in the ground state's own method and magnetic order, for a metal or an insulator. They leave out the longitudinal shift, anharmonicity and the rest of the zone, so they can't show that a crystal is stable. Against 15 or more crystals' measurements, r²SCAN's and HSE06's highest frequency was typically 2 or 3% off, more if soft. Our DFT code gives the force constants, or VASP the forces on displaced atoms, from which our own scripts take them. The scripts impose the crystal's symmetry and the acoustic sum rule, and find the modes."}, "notes": ["VASP calculated the vibrations at Γ from displacements in revTPSS, for the relaxed crystal."], "structure": {"cell": {"a": 4.528}, "sites": [["Ga", "4a", 0, 0, 0], ["N", "4c", 0.25, 0.25, 0.25]], "relaxed_in": "revTPSS", "starting_structure": "a calculated one from the Open Quantum Materials Database"}, "values": {"lowest_optical_vibration_at_Γ_in_cm⁻¹": 530, "highest_vibration_at_Γ_without_the_longitudinal_shift_in_cm⁻¹": 530}, "notes_on_the_results": {"notes": ["Optical vibrations at Γ in cm⁻¹: 530 (×3). Its kinetic energy is 83% N and 17% Ga. In a polar crystal these are the transverse frequencies.", "Each element's frequency in cm⁻¹, if one of its atoms moved in every primitive cell, all in step, with the other atoms held, as a root mean square over sites and directions: Ga 217 and N 483. That leaves out the forces between an atom and its own copies, the nearest 3.2 Å away, so an atom that moved alone could be far faster. The root mean square of all the frequencies at Γ, with the three acoustic ones as zero, is 375 cm⁻¹."]}, "run_times": {"this_calculation": ["VASP, revTPSS forces in one displaced cell for Γ phonons, 2 runs (2 atoms, 10×10×10 k-mesh): 22 to 29 s each on 16 vCPUs."]}}